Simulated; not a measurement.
{"formula": "UAl2", "space_group": "Fd-3m", "property": "surface energy and work function", "of": {"face": "(1 0 0)", "terminations": ["2 Al, with U at 0.97 Å beneath it as cut", "U, with 2 Al at 0.97 Å beneath it as cut"]}, "method": {"name": "r²SCAN on a slab", "program": "dft", "known_error": "In our r²SCAN tests on four faces of Fe and Ni, work functions were 0.25 to 1.0 eV too low, and Fe's mean surface energy matched measurement; other magnets' are untested."}, "notes": ["The slab was started in the crystal's magnetic order, and no other was tried at the face.", "Its f electrons can settle in other orbitals than the crystal's, which isn't checked directly. In our tests that moved a metal's surface energy by about 0.1 J/m², and made an oxide's far too high.", "The surface stress is rough: in our test on one face of a metal, it went from 0.8 to 1.9 N/m with the mesh and the thickness.", "The moments are sizes, for each element's outermost atoms, however deep those lie. Each is within a sphere whose radius is about 0.4 of its atom's shortest bond, so a change in that bond at the face changes the value by that alone.", "The cut breaks 33.0 U–Al (3.23 Å), 13.2 Al–Al (2.75 Å) and 6.6 U–U (3.37 Å) bonds per nm², for the two new faces together.", "The slab's two sides differ, so its energy and stress are their means, and any pair of numbers is in the order of the terminations.", "The slab is bare and stoichiometric. A learned potential (PET-OMat) chose its cut and starting positions, from which r²SCAN relaxed it, with its middle held. A reconstruction may have been missed, and no other thickness was tried.", "The values leave out spin–orbit coupling.", "The remaining notes are on the crystal's structure and ground state.", "A partly filled 5f shell has several states in r²SCAN, and a calculation can end in one that is up to 0.1 eV per atom above the lowest, with another gap and another ranking of the magnetic orders. In our tests, r²SCAN's volumes for metals with moments on uranium ran from 4% too small to 7% too large.", "DFT can miss strong correlation in the 5f bands of uranium, so the real states at the Fermi level may be quite different.", "r²SCAN can give a metal moments that are too large, or that the real one lacks, and can choose the wrong order."], "caution": "Some of these results are doubtful; see the notes after them.", "structure": {"origin_choice": 2, "cell": {"a": 7.791}, "sites": [["U", "8a", 0.125, 0.125, 0.125], ["Al", "16d", 0.5, 0.5, 0.5]], "relaxed_in": "r²SCAN", "starting_structure": "a calculated one from the Materials Project", "slab": {"atoms": 18, "thickness_A": 11.7, "surface_cell": {"a": 5.51, "b": 5.51, "gamma": 90.0}}}, "values": {"mean_surface_energy_J_per_m2": 1.57, "work_function_eV": [4.1, 3.11], "mean_tensile_surface_stress_averaged_over_directions_N_per_m": 1.1, "outer_atoms_move_out_from_slab_middle_A": [{"Al": -0.11}, {"U": -0.19}], "moment_within_spheres_of_topmost_atoms_μB": [{"U": 2.63}, {"U": 2.47}], "their_moment_within_spheres_in_the_crystal_μB": [{"U": 2.43}, {"U": 2.43}]}, "ground_state": {"method": "r²SCAN", "program": "dft", "energy_above_hull_meV_per_atom": 0, "magnetic_order": "antiferromagnetic"}, "notes_on_the_results": {"notes": ["Those differ slightly, which adds to the error of any difference between the runs, and can by itself fail a check.", "The final run lies 0.03 J/m² below the end of the relaxation, so it may be in another state of its spins or orbitals, in which the atoms weren't relaxed.", "The final run leaves forces of up to 0.18 eV/Å, so the moves are rough.", "Another cut of this face gives 1.54 J/m².", "Another cut of this face gives 1.55 J/m².", "The remaining notes are on the crystal's structure and ground state.", "The ground state's moments on uranium are the spins alone, without the orbital moments that spin–orbit coupling brings. The real moments on uranium, and their order, may be quite different, and in many such metals they vanish.", "Spin–orbit coupling takes the ground state's density of states at the Fermi level from 0.87 to 1.51 per eV per atom. So large a change may come from a sharp peak, and is then unreliable."]}, "run_times": {"this_property": ["The learned potential PET-OMat, first guess at the structure, which DFT may not use (6 atoms): 17 s on 4 vCPUs (Intel Xeon).", "The learned potential PET-OMat, screening and relaxations of candidate slabs, 3 runs (at most 96 atoms): from 49 s (1 face) to 2.3 min (7 faces) on 16 vCPUs, summing to 4.0 min.", "r²SCAN relaxation in a fixed cell, 3 runs (spin-polarised, cell with vacuum): from 2.3 min (18 atoms, 49 k-points, 4 steps) to 25 min (24 atoms, 35 k-points, 4 steps) on 16 vCPUs, summing to 35 min.", "r²SCAN relaxation in a fixed cell, 2 runs (spin-polarised, cell with vacuum): 25 min (24 atoms, 35 k-points, 4 steps) and 71 min (36 atoms, 28 k-points, 6 steps) on 32 vCPUs (AMD EPYC).", "r²SCAN single point, 4 runs (spin-polarised, cell with vacuum): from 2.5 min (18 atoms, 100 k-points) to 21 min (24 atoms, 70 k-points) on 16 vCPUs, summing to 41 min.", "r²SCAN single point (36 atoms, 50 k-points, spin-polarised, cell with vacuum): 72 min on 32 vCPUs (AMD EPYC).", "r²SCAN single point, 3 runs (6 atoms, spin-polarised): from 3.1 min (1,500 k-points) to 12 min (1,680 k-points) on 4 vCPUs (AMD EPYC), summing to 23 min.", "r²SCAN single point, 3 runs (spin-polarised): from 1.7 min (12 atoms, 833 k-points) to 4.7 min (36 atoms, 49 k-points, cell with vacuum) on 16 vCPUs (AMD EPYC), summing to 10 min.", "r²SCAN relaxation in a fixed cell (36 atoms, 25 k-points, spin-polarised, cell with vacuum, 9 steps): 5.4 min on 16 vCPUs (AMD EPYC).", "r²SCAN relaxation in a fixed cell, with its SCF unconverged, 3 runs (spin-polarised, cell with vacuum): from 8.7 min (24 atoms, 35 k-points) to 60 min (36 atoms, 28 k-points, 3 steps) on 16 vCPUs (Intel Xeon), summing to 88 min.", "r²SCAN single point, with its SCF unconverged (36 atoms, 50 k-points, spin-polarised, cell with vacuum): 23 min on 16 vCPUs (AMD EPYC).", "Together these used 146 vCPU-hours.", "These runs were for 6 cuts of its faces together."]}}